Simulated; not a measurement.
{"title": "Cd dissolved in TiAl₃", "series": ["Cd in intermetallic compounds, on a host atom's site", "Guests in TiAl₃, on the Al site", "Guests in TiAl₃, on the Ti site"], "method": "Plane-wave PAW DFT in our DFT code, in a neutral periodic cell of the ideal crystal, of fixed size, at 0 K, with no zero-point energy or spin–orbit coupling. The learned potential PET-MAD-S 1.6 proposed starting structures, and gives none of the values. r²SCAN relaxed them with quicker settings: a 2×2×2 k-mesh, a smearing of 0.2 eV, coarser grids, larger cores for a host's late metals, and plane waves that fade out around 390 eV. r²SCAN's energies are single points at those structures, on a 6×6×5 mesh (interpolated from a coarser one) with that cutoff at 390 eV and a search for lower electronic and magnetic states, and are extrapolated from a smearing of 0.1 eV to none. PBEsol, RPBE and optB86b-vdW gave single points on the coarse mesh, with spin only where r²SCAN has moments and with those structures stretched to each one's own lattice, and take r²SCAN's correction for the mesh.", "definitions": "A solution energy is that of putting one guest atom in the crystal, and is positive where that costs energy. The guest comes from hexagonal close-packed Cd. A removed host atom goes to a reservoir at either of two limits. Each is where the host meets that pure element (hexagonal close-packed Ti; face-centred cubic Al) or, if that comes first, where the other element's vacancies cost nothing. Each method has its own limits, which are named as in r²SCAN. These are outer bounds, which ignore antisites, the host's other compounds and any that the guest would form. A relaxation volume is by how much the defect would swell the crystal at a fixed shape (which the bulk modulus also assumes), from the cell's pressure. The strain energy is roughly what that swelling would take off the solution energy, and hasn't been taken off. A route's highest saddle includes the making of any vacancy, and so is its activation energy in equilibrium, along its easiest direction. Routes and sites that aren't listed aren't compared, and may be lower.", "known_errors": "These solution energies haven't been checked against measurements. In compounds, activation energies were on average 51% off the measured ones, and 9 of 10 were too high. That misses our mark for the values. In tests, a final mesh 1.6 times as dense moved 9 solution energies by 0.03 eV on average (0.9% of their size, and 0.06 eV at most). Cells of twice the size moved 15 solution energies by 0.05 eV on average (1.4% of their size, and 0.19 eV at most). VASP in our DFT code's place moved 9 solution energies by 0.01 eV on average (0.3% of their size, and 0.03 eV at most).", "doubts": ["Some of these results are doubtful; see the notes after them."], "host": {"name": "TiAl₃", "structure": "TiAl₃ type", "space_group": "I4/mmm (139)", "r²SCAN lattice constants, Å": [3.825, 3.825, 8.56], "r²SCAN bulk modulus, GPa": 115, "supercell": "108 sites, at least 11.48 Å from their images", "formation energy, eV per atom": {"r²SCAN": -0.44, "PBEsol": -0.4, "RPBE": -0.39, "optB86b-vdW": -0.4}, "r²SCAN mean Bader charges, e": {"Ti": 0.9, "Al": -0.3}, "r²SCAN chemical potentials, in eV from the pure elements'": {"Ti-rich": {"Ti": 0.0, "Al": -0.58}, "Al-rich": {"Ti": -1.74, "Al": 0.0}}}, "sites": {"on the Ti site": {"solution energy, eV": {"against pure Ti": {"r²SCAN": 2.94, "PBEsol": 2.65, "RPBE": 2.71, "optB86b-vdW": 2.69}, "Ti-rich": {"r²SCAN": 2.94, "PBEsol": 2.65, "RPBE": 2.71, "optB86b-vdW": 2.69}, "Al-rich": {"r²SCAN": 1.2, "PBEsol": 1.03, "RPBE": 1.16, "optB86b-vdW": 1.08}}, "agreement": "r²SCAN, PBEsol, RPBE and optB86b-vdW put its value against pure Ti from 2.65 to 2.94 eV, a spread of 10% of r²SCAN's value.", "in r²SCAN": {"guest's nearest atoms' distances, Å": {"Al": [2.77, 2.77, 2.77, 2.78, 2.95, 2.96, 2.96, 2.96, 2.96, 2.96, 2.96, 2.96]}, "guest's Bader charge, e": -0.6, "guest's Bader volume, Å³": 21.0, "guest's moment, μB": 0.0, "relaxation volume, Å³": 7.4, "those distances in the perfect crystal, Å": {"Al": [2.71, 2.71, 2.71, 2.71, 2.87, 2.87, 2.87, 2.87, 2.87, 2.87, 2.87, 2.87]}, "guest's distance from the site, Å": 0.0, "largest move of a host atom, Å": 0.09, "strain energy of the fixed cell, eV": 0.01, "atoms around the guest (x y z from it, Å)": "Al -1.96 -1.96 0.00; Al 1.96 -1.96 0.00; Al 1.96 1.96 0.00; Al -1.96 1.97 0.00; Al 0.00 -1.99 2.18; Al 1.99 0.00 2.18; Al -1.99 0.00 2.18; Al 0.00 -1.99 -2.19; Al 0.00 2.00 2.18; Al -1.99 0.00 -2.19; Al 2.00 0.00 -2.19; Al 0.00 2.00 -2.19"}}, "on the Al site": {"solution energy, eV": {"against pure Al": {"r²SCAN": 1.19, "PBEsol": 0.99, "RPBE": 1.16, "optB86b-vdW": 1.07}, "Ti-rich": {"r²SCAN": 0.61, "PBEsol": 0.45, "RPBE": 0.64, "optB86b-vdW": 0.53}, "Al-rich": {"r²SCAN": 1.19, "PBEsol": 0.99, "RPBE": 1.16, "optB86b-vdW": 1.07}}, "agreement": "r²SCAN, PBEsol, RPBE and optB86b-vdW put its value against pure Al from 0.99 to 1.19 eV, a spread of 17% of r²SCAN's value.", "in r²SCAN": {"guest's nearest atoms' distances, Å": {"Al": [2.74, 2.74, 2.74, 2.74, 2.88, 2.88, 2.88, 2.88], "Ti": [2.92, 2.92, 2.92, 2.92]}, "guest's Bader charge, e": -1.14, "guest's Bader volume, Å³": 22.0, "guest's moment, μB": 0.0, "relaxation volume, Å³": 5.6, "those distances in the perfect crystal, Å": {"Al": [2.71, 2.71, 2.71, 2.71, 2.87, 2.87, 2.87, 2.87], "Ti": [2.87, 2.87, 2.87, 2.87]}, "guest's distance from the site, Å": 0.0, "largest move of a host atom, Å": 0.05, "strain energy of the fixed cell, eV": 0.01, "atoms around the guest (x y z from it, Å)": "Al -1.94 1.94 0.00; Al 1.94 -1.94 0.00; Al 1.94 1.94 0.00; Al -1.94 -1.94 0.00; Al 1.92 0.00 -2.15; Al 0.00 -1.92 2.15; Al 0.00 1.91 2.15; Al -1.92 0.00 -2.15; Ti 0.00 1.95 -2.17; Ti 0.00 -1.95 -2.17; Ti -1.95 0.00 2.17; Ti 1.95 0.00 2.17", "each Wyckoff site's energy over the lowest, with the quicker settings, eV": [["2b", 0.18], ["4d", 0.0]]}}}, "compared": {"Ti-rich": {"lowest of these sites": {"r²SCAN": "Al site", "PBEsol": "Al site", "RPBE": "Al site", "optB86b-vdW": "Al site"}, "each route's highest saddle over the guest on its lowest site, eV": {"by Al vacancies": {"r²SCAN": 2.8, "PBEsol": 2.68, "RPBE": 2.45, "optB86b-vdW": 2.52}}}, "Al-rich": {"lowest of these sites": {"r²SCAN": "Al site", "PBEsol": "Al site", "RPBE": "Ti site", "optB86b-vdW": "Al site"}, "each route's highest saddle over the guest on its lowest site, eV": {"by Al vacancies": {"r²SCAN": 3.38, "PBEsol": 3.22, "RPBE": 2.97, "optB86b-vdW": 3.06}}}}, "notes_on_the_results": {"doubts": ["The route by Al vacancies has doubts, which its own record lists."]}, "run_times": ["r²SCAN relaxation of the perfect supercell, in our DFT code (108 atoms): 36 s on 16 vCPUs (AMD EPYC).", "r²SCAN single points at the full cutoff, on the fine mesh with a search for lower electronic states, and on the coarse mesh, in our DFT code (108 atoms): 503 s on 16 vCPUs (AMD EPYC).", "single points in PBEsol, RPBE, optB86b-vdW, in our DFT code (108 atoms): 72 s on 8 vCPUs (AMD EPYC).", "relaxations of a reference crystal or molecule in each functional, in our DFT code, 8 runs (1 to 4 atoms): 5 to 43 s each on 8 vCPUs (AMD EPYC, AMD EPYC 9755, Intel Xeon, Intel Xeon 6975P-C).", "a search for single sites' forms with the learned potential PET-MAD-S 1.6, which only proposes structures, 2 runs (108 atoms): 50 to 103 s each on 4 vCPUs (Intel Xeon).", "r²SCAN relaxations of one site, in our DFT code, 2 runs (108 atoms): 53 to 93 s each on 8 vCPUs (AMD EPYC 9755).", "r²SCAN single points at the full cutoff, on the fine mesh with a search for lower electronic states, and on the coarse mesh, in our DFT code, 2 runs (108 atoms): 26 s each on one H100.", "single points in PBEsol, RPBE, optB86b-vdW, in our DFT code, 2 runs (108 atoms): 9 s each on one H100."]}